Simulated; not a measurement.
{"formula": "Ag2Au4Ga", "space_group": "C2/m", "property": "electric field gradients and quadrupole couplings", "method": {"name": "r²SCAN", "program": "dft", "known_error": "These runs use's own PAW data, which differ from the ground state's."}, "notes": ["The gradients are for atoms at rest. Vzz is the tensor's principal value of largest size. A coupling is the size of eQVzz/h, for the isotope's tabulated quadrupole moment Q (Stone, IAEA, INDC(NDS)-0833, 2021). A site's number counts its element's sites in the structure's order.", "Spin–orbit coupling is left out, which can move the gradients at and beside Au. In our tests it moved some heavy elements' by next to nothing, and Bi's in Bi₂Se₃ by over half."], "caution": "Some of these results are doubtful; see the notes after them.", "structure": {"cell": {"a": 14.677, "b": 2.9, "c": 6.52, "beta": 115.54}, "sites": [["Ag", "4i", 0.2299, 0, 0.1908], ["Au", "4i", 0.0899, 0, 0.7287], ["Au", "4i", 0.3923, 0, 0.6381], ["Ga", "2a", 0, 0, 0]], "relaxed_in": "r²SCAN", "starting_structure": "a calculated one from the Alexandria database"}, "values": {"sites": {"Ag": {"Vzz_1e21_V_per_m2": -3.55, "asymmetry": 0.27}, "Au1": {"Vzz_1e21_V_per_m2": 5.38, "asymmetry": 0.48, "Vzz_axis": "towards a neighbouring Ag", "isotope": "197Au", "quadrupole_coupling_size_MHz": 71.1, "highest_NQR_line_MHz": 36.9}, "Au2": {"Vzz_1e21_V_per_m2": 9.62, "asymmetry": 0.87, "Vzz_axis": "at 59° to its shortest bond (to Ga)", "isotope": "197Au", "quadrupole_coupling_size_MHz": 127, "highest_NQR_line_MHz": 71.2}, "Ga": {"Vzz_1e21_V_per_m2": -6.42, "asymmetry": 0.34, "isotope": "69Ga", "quadrupole_coupling_size_MHz": 26.5, "highest_NQR_line_MHz": 13.5}}}, "ground_state": {"method": "r²SCAN", "program": "dft", "energy_above_hull_meV_per_atom": 72, "magnetic_order": "none"}, "notes_on_the_results": {"notes": ["At Au1, a coarser mesh of k-points changes the gradient by 5%.", "By Löwdin's projections in the DFT code, Au1's d orbitals hold 9.75 electrons, and dxy + dx²−y² − (dxz + dyz)/2 − dz² is −0.01, with z along the axis of Vzz; Au2's d orbitals hold 9.72 electrons, and dxy + dx²−y² − (dxz + dyz)/2 − dz² is −0.03, with z along the axis of Vzz. These counts move charge from anions to cations, so they compare only between sites with like neighbours, and to about 0.03 electron. A positive imbalance makes Vzz more positive, but uneven p orbitals, which aren't counted, often outweigh it.", "The gradient at Au1 and Au2 is less sure than the known error says. Those of linear gold(I) were 11 to 38% too small, and those of square-planar gold(III) up to 1.9 mm/s off, most of all where the measured one is near zero.", "At Ag and Ga, a coarser mesh of k-points may change the gradient by up to a quarter, or by 0.04 × 10²¹ V/m² where it is small.", "Where the asymmetry is near 1, Vzz's sign and axis say little."]}, "run_times": {"this_property": ["r²SCAN single point with electric field gradients (7 atoms, 3,136 k-points): 32 s on 16 vCPUs (Intel Xeon).", "r²SCAN single point with electric field gradients on a coarser k-mesh as a check (7 atoms, 1,536 k-points): 93 s on 4 vCPUs (Intel Xeon).", "r²SCAN single point (7 atoms, 784 k-points): 25 s on 16 vCPUs (Intel Xeon).", "Together these used 21 vCPU-minutes."]}}